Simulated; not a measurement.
{"formula": "Cs2PaOI5", "space_group": "I4mm", "property": "spin–orbit splittings at the band edges", "method": {"name": "r²SCAN with spin–orbit coupling", "program": "dft", "known_error": "In our tests on 11 semiconductors with no atom heavier than tellurium, r²SCAN's split-off energies were typically 5% under the measured ones (in Carrier and Wei, arXiv:cond-mat/0403409), while its gaps are usually too narrow, and its spin splittings have had only one test against measurement (Sakano et al., arXiv:1205.3005)."}, "notes": ["The bands, and so the gap, were made self-consistent with spin–orbit coupling, with no atom moved.", "Coordinates of k are in the reciprocal axes of the conventional cell.", "The remaining notes are on the crystal's structure and ground state.", "Few compounds of Pa have been made, so a missing competing phase is likelier than usual.", "Where empty 5f levels set the gap, that in r²SCAN+rVV10 can be far narrower than a hybrid functional's, and we haven't tested it against measurement.", "With spin–orbit coupling a gap in r²SCAN+rVV10 is usually too narrow, so it needn't be nearer the real one than the gap without."], "structure": {"cell": {"a": 8.48, "c": 11.019}, "sites": [["Cs", "4b", 0, 0.5, 0], ["Pa", "2a", 0, 0, 0.2341], ["O", "2a", 0, 0, 0.0692], ["I", "2a", 0, 0, 0.5058], ["I", "8c", 0.2544, 0.2544, 0.2512]], "relaxed_in": "r²SCAN+rVV10", "starting_structure": "a calculated one from the Alexandria database"}, "values": {"r²SCAN_gap_without_the_coupling_eV": 2.25, "r²SCAN_gap_with_the_coupling_eV": 1.91, "valence_top_at": "Γ", "conduction_bottom_at": "near k = (0.42, 0.42, 0)", "valence_spin_splitting_meV": 0, "valence_spin_splitting_coefficient_α_eV_Å": 0.09, "conduction_spin_splitting_meV": 10, "conduction_spin_splitting_coefficient_α_eV_Å": 0.06}, "ground_state": {"method": "r²SCAN+rVV10", "program": "dft", "energy_above_hull_meV_per_atom": 46, "magnetic_order": "none"}, "notes_on_the_results": {"notes": ["Without the coupling, the valence edge at Γ has three levels within 177 meV. With it, the second pair of levels there lies 103 meV lower than the first, and the third 518 meV lower. The closest fit to one threefold level has a split-off energy of 440 meV. That doesn't count as a value, since without the coupling another level lies 607 meV lower, and the coupling here may be strong enough to mingle the two.", "Without the coupling, the conduction edge isn't a threefold level that lies clear of the other bands, so it gets no split-off energy.", "Spins at the valence edge: the band's two branches lie within 1 meV of each other. Near Γ they part by 2αk, with a linear coefficient α of 0.09 eV Å across [0 0 1] and next to nothing along it. The two branches carry next to no spin. What they have is about 1% of a full spin, and its share on one axis, 50%, doesn't count.", "Spins at the conduction edge: the band's two branches lie 10 meV apart. The edge lies 0.087 Å⁻¹ from the zone-boundary point k = (0.5, 0.5, 0), where time reversal makes them meet, and 2.4 meV lower than the band there. Near that point they part by 2αk, with a linear coefficient α of 0.06 eV Å across [0 0 1] and next to nothing along it. The spins circle round the point at right angles to k, in Rashba's pattern. Their component along any one axis makes up at most 53% of their squared length, with each direction of k weighted by its splitting squared. The points that are equivalent to it, or nearly, have other axes, and over them all the share is 50%. Rashba's pattern makes up 100% of the spins' squared length, with the same weights."]}, "run_times": {"this_property": ["r²SCAN single point, 2 runs (9 atoms): 12 s (3×3×3 k-mesh) and 21 s (5×5×5 k-mesh) on 4 vCPUs (Intel Xeon).", "r²SCAN single point with band energies, 2 runs (9 atoms, 3×3×3 k-mesh): 10 s (bands at 3 k-points) and 21 s (bands at 37 k-points) on 4 vCPUs (Intel Xeon).", "r²SCAN+SOC single point with band energies (9 atoms, 3×3×3 k-mesh, with a search for the band edges over many further k-points): 36 s on 16 vCPUs (Intel Xeon).", "Together these used 14 vCPU-minutes."]}}